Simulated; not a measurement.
{"formula": "CH5ClNO3PZn", "space_group": "P2_1/c", "property": "relaxed structure and formation energy", "method": {"name": "r²SCAN+rVV10", "program": "dft", "known_error": "On molecular and organic crystals with hydrogen in our tests, none with a Hubbard U, it put 14 formation energies 0.1 eV per atom below their measured enthalpies, and made volumes 5% too small, on average. Its competing phases and elements may have used one too. Put on one zero, their energies agreed within 0.13 meV per atom in nine of ten, but about one magnetic run in fifty ended in another state."}, "notes": ["A learned potential took the relaxation's first steps, and DFT finished it. No distortion of lower symmetry was looked for, except any that an order of spins or orbitals brings, so the crystal may be unstable against one.", "The hull is built from a list of measured and predicted phases of these elements, in the same method. Most of those were relaxed by a learned potential and then loosely by DFT, which in a few left the potential's cell as it was.", "The formation energy leaves out zero-point energy, which matters with so much hydrogen, and in our tests those of compounds rich in N–H bonds lay 0.06 to 0.19 eV per atom below their measured enthalpies.", "An organic compound can lie far above the hull and still keep, since its bonds change only over high barriers.", "The groups are judged by their atoms' distances, and leave out bonds to metals.", "A label such as H1 counts that element's sites, in the structure's order.", "Our list of phases has no other structure of this formula, so none was compared.", "The gap in r²SCAN+rVV10 is typically 20 to 30% too narrow, by our tests."], "structure": {"cell": {"a": 4.686, "b": 15.547, "c": 8.074, "beta": 107.23}, "sites": [["N", "4e", 0.2089, 0.1039, 0.1727], ["H", "4e", 0.0816, 0.527, 0.2366], ["H", "4e", 0.0421, 0.1326, 0.0767], ["H", "4e", 0.2762, 0.0408, 0.4115], ["H", "4e", 0.2856, 0.0518, 0.1195], ["H", "4e", 0.3854, 0.1471, 0.2116], ["Zn", "4e", 0.4166, 0.6807, 0.8296], ["C", "4e", 0.0955, 0.0738, 0.3163], ["P", "4e", 0.0487, 0.6629, 0.0864], ["O", "4e", 0.2078, 0.6202, 0.9689], ["O", "4e", 0.2097, 0.2212, 0.5068], ["O", "4e", 0.2688, 0.7077, 0.241], ["Cl", "4e", 0.4469, 0.5869, 0.625]], "relaxed_in": "r²SCAN+rVV10", "before_relaxation": {"source": "a measured one from the Crystallography Open Database", "space_group": "P2_1/c", "cell": {"a": 4.755, "b": 15.665, "c": 8.108, "beta": 107.22}, "sites": [["N", "4e", 0.2107, 0.1068, 0.1738], ["H", "4e", 0.0706, 0.5353, 0.2348], ["H", "4e", 0.08, 0.136, 0.098], ["H", "4e", 0.2448, 0.0455, 0.4016], ["H", "4e", 0.292, 0.063, 0.132], ["H", "4e", 0.369, 0.146, 0.214], ["Zn", "4e", 0.4123, 0.6794, 0.8288], ["C", "4e", 0.09, 0.0757, 0.3139], ["P", "4e", 0.0462, 0.6638, 0.0858], ["O", "4e", 0.208, 0.6216, 0.972], ["O", "4e", 0.2129, 0.2186, 0.5115], ["O", "4e", 0.2568, 0.7108, 0.237], ["Cl", "4e", 0.4397, 0.5849, 0.6255]]}}, "values": {"formation_energy_eV_per_atom": -1.107, "energy_above_hull_meV_per_atom": 61, "cohesive_energy_eV_per_atom": 4.13, "band_gap_eV": 5.37, "gap_is_direct": false, "least_direct_gap_eV": 5.57, "density_g_per_cm3": 2.49, "volume_Å3_per_atom": 10.8, "magnetic_order": "none", "covalent_groups_of_non_metals_per_formula_unit": {"CH5NO3P": 1}, "dimensions_of_bonding": 2, "is_polar": false, "nearest_neighbours_Å": {"N–H": 1.03, "H–C": 1.09, "P–O": 1.52, "Zn–O": 1.93, "Zn–Cl": 2.24}, "neighbours": {"N": "3 H (2 at 1.03 and 1 at 1.04 Å) and 1 C at 1.49 Å", "H1 and H3": "1 C at 1.09 Å", "H2 and H4": "1 N at 1.03 Å, facing 1 Cl at 2.28 to 2.49 Å (N–H···Cl 136 to 153°)", "H5": "1 N at 1.04 Å, facing 1 O at 1.81 Å (N–H···O 169°)", "Zn": "3 O (1 at 1.93, 1 at 1.94 and 1 at 1.96 Å) and 1 Cl at 2.24 Å [ZnO₃Cl tetrahedron, angles 96 to 118°]", "C": "2 H at 1.09 Å (108° apart), 1 N at 1.49 Å and 1 P at 1.82 Å (N–C–P 111°)", "P": "3 O (2 at 1.52 and 1 at 1.53 Å) and 1 C at 1.82 Å", "O1, O2 and O3": "1 P at 1.52 to 1.53 Å and 1 Zn at 1.93 to 1.96 Å (P–O–Zn 124 to 143°)", "Cl": "1 Zn at 2.24 Å"}, "lowest_mixture_of_other_formulas": [{"formula": "NH4Cl", "space_group": "P-43m", "share_of_atoms": 0.396, "formation_energy_eV_per_atom": -0.706, "structure_is_from": "the Materials Project"}, {"formula": "Zn2P2O7", "space_group": "C2/c", "share_of_atoms": 0.363, "formation_energy_eV_per_atom": -2.228, "structure_is_from": "the Materials Project"}, {"formula": "CH4", "space_group": "I-43m", "share_of_atoms": 0.11, "formation_energy_eV_per_atom": -0.258, "structure_is_from": "the Materials Project"}, {"formula": "Zn(NH3)2Cl2", "space_group": "Ima2", "share_of_atoms": 0.06, "formation_energy_eV_per_atom": -0.771, "structure_is_by_analogy": true}, {"formula": "C", "share_of_atoms": 0.055}, {"formula": "ZnP2", "space_group": "P4_32_12", "share_of_atoms": 0.017, "formation_energy_eV_per_atom": -0.312, "structure_is_from": "the Materials Project"}], "energy_above_that_mixture_meV_per_atom": 61}, "measured": ["Measured at an unlisted temperature: a = 4.755 Å, b = 15.665 Å, c = 8.108 Å and β = 107.22° (Samanamu et al., Journal of Solid State Chemistry 181, 1462, 2008; COD 1528840). The relaxed volume is 2.6% smaller. In the measured cell, the relaxed fractional coordinates put every atom but H within 0.08 Å of its measured place, and every H within 0.22 Å. A measured place of H is often rough, above all where it was found with X-rays, which hardly see H and put it too near the atom that it is bonded to.", "Measured: volume 11.09 Å³/atom (diffraction)."], "notes_on_the_results": {"notes": ["Through its 3 O and 1 Cl, Zn shares corners with 3 P. Through its 3 O, P shares corners with 3 Zn. That count leaves out N and C.", "The strongest bonds, judged by their lengths, form layers, and the shortest contact between those is H–Cl at 2.28 Å. Between atoms other than H it is N–Cl at 3.23 Å.", "The formation energy is relative to N₂ molecules, H₂ molecules, hcp Zn, graphite, black P (measured enthalpies usually start from red P or else from white P, which lies higher), O₂ molecules and Cl₂ molecules.", "The relaxed crystal is itself among the listed phases, one from the Materials Project, and the Materials Project or the COD lists a sample in its space group.", "No moments survive from a start with parallel spins.", "The band gap is indirect, from a point near k = (0.47, 0, −0.33) to Γ. The least direct gap lies at Γ. Here k is in the reciprocal axes of the conventional cell."]}, "run_times": {"relaxation_and_ground_state": ["The learned potential PET-MAD, first guess at the structure, which DFT may not use (52 atoms): 18 s on 4 vCPUs (AMD EPYC).", "r²SCAN+rVV10 single point (52 atoms, 20 k-points, spin-polarised): 18 s on 16 vCPUs (AMD EPYC).", "r²SCAN+rVV10 relaxation, 2 runs (52 atoms): 22 s (72 k-points, 2 steps) and 35 s (20 k-points, 13 steps) on 16 vCPUs (AMD EPYC).", "r²SCAN+rVV10 single point with band energies, 3 runs (52 atoms, 20 k-points): from 12 s (bands at 10 k-points) to 18 s (bands at 40 k-points) on 16 vCPUs (AMD EPYC), summing to 43 s.", "Together these used 33 vCPU-minutes."]}}